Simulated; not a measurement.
{"formula": "LiNiPO4", "space_group": "Pnma", "property": "the optical frequencies, with the atoms that move in each", "method": {"name": "lattice dynamics at Γ, starting from the crystal as relaxed in rVV10", "program": "VASP 6.6.1", "run_in": "rVV10", "as_run": ["VASP calculated the vibrations at Γ from displacements in rVV10, for the relaxed crystal, in its magnetic order."], "in_general": "The harmonic frequencies at the zone centre of the primitive cell are calculated in the ground state's own method and magnetic order, for a metal or an insulator. They leave out the longitudinal shift, anharmonicity and the rest of the zone, so they can't show that a crystal is stable. Against 15 or more crystals' measurements, r²SCAN's and HSE06's highest frequency was typically 2 or 3% off, more if soft. Our DFT code gives the force constants, or VASP the forces on displaced atoms, from which our own scripts take them. The scripts impose the crystal's symmetry and the acoustic sum rule, and find the modes."}, "notes": ["VASP calculated the vibrations at Γ from displacements in rVV10, for the relaxed crystal, in its magnetic order."], "structure": {"cell": {"a": 10.111, "b": 5.904, "c": 4.719}, "sites": [["Li", "4a", 0, 0, 0], ["Ni", "4c", 0.2251, 0.25, 0.4846], ["P", "4c", 0.4066, 0.25, 0.9189], ["O", "4c", 0.0499, 0.25, 0.7055], ["O", "4c", 0.4033, 0.25, 0.2451], ["O", "8d", 0.1656, 0.5408, 0.2754]], "relaxed_in": "rVV10", "starting_structure": "a measured one from the Crystallography Open Database"}, "values": {"lowest_optical_vibration_at_Γ_in_cm⁻¹": 109, "highest_vibration_at_Γ_without_the_longitudinal_shift_in_cm⁻¹": 1048}, "notes_on_the_results": {"notes": ["Optical vibrations at Γ in cm⁻¹, each with the element that has the largest share of its kinetic energy: 109 (53% Ni), 116 (59% Ni), 120 (43% O), 153 (54% O), 160 (70% Ni), 166 (63% Ni), 174 (89% O), 177 (46% O), 180 (43% O), 184 (72% Li), 186 (80% Ni), 186 (84% O), 188 (73% Ni), 192 (91% Ni), 203 (61% Li), 212 (42% O), 214 (37% O), 228 (45% O), 232 (80% O), 234 (78% Li), 238 (81% Li), 238 (58% O), 243 (64% O), 248 (63% O), 249 (36% Li), 252 (60% Li), 253 (58% O), 275 (42% O), 280 (63% O), 285 (69% Li), 290 (41% Ni), 291 (54% Ni), 291 (91% O), 304 (94% O), 306 (46% Li), 307 (89% O), 310 (79% O), 333 (85% O), 338 (90% O), 342 (51% Li), 352 (52% Li), 395 (97% O), 414 (96% O), 421 (92% O), 425 (71% O), 436 (74% Li), 437 (95% O), 441 (57% Li), 442 (98% O), 469 (95% O), 480 (68% Li), 485 (94% O), 493 (72% Li), 503 (62% O), 506 (59% O), 529 (61% O), 531 (79% O), 533 (74% O), 543 (82% O), 544 (82% O), 547 (78% O), 594 (77% O), 595 (64% O), 605 (79% O), 607 (67% O), 855 (97% O), 858 (98% O), 860 (97% O), 861 (97% O), 861 (60% O), 868 (58% O), 874 (58% O), 881 (56% O), 925 (60% O), 931 (59% O), 938 (61% O), 997 (57% O), 1000 (58% O), 1014 (58% O), 1022 (55% O), 1048 (56% O). In a polar crystal these are the transverse frequencies.", "Each element's frequency in cm⁻¹, if one of its atoms moved in every primitive cell, all in step, with the other atoms held, as a root mean square over sites and directions: Li 350, Ni 220, P 679 and O 553. The root mean square of all the frequencies at Γ, with the three acoustic ones as zero, is 515 cm⁻¹."]}, "run_times": {"this_calculation": ["VASP, rVV10 forces in one displaced cell for Γ phonons, 28 runs (28 atoms, 60 k-points, spin-polarised): 7.7 to 15 min each on 16 vCPUs, summing to 5.2 h."]}}